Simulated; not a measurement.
{"formula": "Li3TbY2S6", "space_group": "C2/m", "property": "band gap", "method": {"name": "HSE06, without phonons or spin–orbit coupling", "program": "our DFT code", "known_error": "In our tests on six semiconductors with 4f electrons in the core, HSE06's gap was narrower than the measured one, mostly an edge of absorption, by 0.35 eV on average and by up to 0.6."}, "notes": ["HSE06's band edges were sought on its k-mesh, at points where the ground state's bands lie at or near their edges, and where its own levels pointed to a narrower gap. So a place that symmetry doesn't fix is usually taken from those bands, and is only rough.", "Real 4f levels can lie within the gap, and absorb light below it.", "Coordinates of k are in the reciprocal axes of the conventional cell.", "The remaining notes are on the crystal's structure and ground state.", "Tb is calculated as trivalent, with its 4f electrons held in the core, so their moment and levels are left out. Its PAW file is pslibrary's, regenerated with an added f projector that was set by agreement with VASP."], "structure": {"cell": {"a": 6.779, "b": 11.744, "c": 6.576, "beta": 110.09}, "sites": [["Li", "2a", 0, 0, 0], ["Li", "4g", 0, 0.3333, 0], ["Tb", "2d", 0, 0.5, 0.5], ["Y", "4h", 0, 0.1666, 0.5], ["S", "4i", 0.249, 0, 0.7501], ["S", "8j", 0.2496, 0.1672, 0.2502]], "relaxed_in": "r²SCAN", "starting_structure": "a calculated one from the Alexandria database"}, "values": {"band_gap_eV": 2.87, "gap_type": "indirect", "valence_top_at": "near k = (0, 0.25, 0)", "conduction_bottom_at": "zone-boundary point k = (0.5, 0.5, −0.5)", "least_direct_gap_eV": 3.38, "least_direct_gap_at": "zone-boundary point k = (0.5, 0.5, −0.5)"}, "ground_state": {"method": "r²SCAN", "program": "our DFT code", "energy_above_hull_meV_per_atom": 0, "band_gap_eV": 2.34, "magnetic_order_without_4f_moments": "none"}, "run_times": {"this_property": ["Our DFT code, HSE06 single point with band energies (12 atoms, 36 k-points, bands at 3 k-points): 34 s on 16 vCPUs (AMD EPYC)."]}}